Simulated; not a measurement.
{"formula": "V12ZnSn3", "space_group": "Pmmm", "property": "orbital make-up of the electronic states", "method": {"name": "r²SCAN, with Löwdin's projections of the states", "program": "our DFT code", "known_error": "In our tests on 61 crystals, our DFT code and VASP agreed within 0.05 eV on a centre and 1 point on a share nine times in ten, but another choice of orbitals often changes a share by 10 to 60% of itself, and typically moves a centre by 0.1 eV, or by 0.3 for an early metal's d and 0.7 for a metal's p."}, "notes": ["Our DFT code projects the states on free atoms' orbitals, made orthogonal by Löwdin's method, and our own script averages over energy, so counts and shares are approximate.", "A shell's centre is the mean energy of the middle 80% of its filled states, over all its element's atoms, and its marks are the means around their 10% and 90% points. Its count includes its share of the bonds, so a formally empty shell has one too.", "In our tests against measurement (in arXiv:1505.05245 and arXiv:2007.11150), r²SCAN put the d states of Zn and Cd 1.6 to 3.2 eV too high.", "Energies are from the Fermi level, and states are counted down to −17 eV. A shell may have gaps between its marks, so its centre is a mean and needn't be a level. Weight in a distant band can pull a mark far out, and the centre too.", "Densities of states are of both spins, and are converged to about 5%, except beside narrow peaks and in dips. Those at the Fermi level are averaged over about 0.1 eV, so beside a steep edge they take in its tail.", "The rest of the states lies in shells that aren't named, such as most elements' outer s, or in no orbital, as between the atoms. Most metals' empty p shells aren't projected on, so their neighbours' counts and shares take in part of that weight.", "These states are calculated without spin–orbit coupling, which would split Sn 5p.", "The remaining notes are on the crystal's structure and ground state.", "r²SCAN can give a metal moments that are too large, or that the real one lacks, and can choose the wrong order."], "caution": "The crystal's structure or ground state is in some doubt; see the notes after the results.", "structure": {"cell": {"a": 4.981, "b": 4.973, "c": 9.952}, "sites": [["V", "2m", 0, 0.2595, 0], ["V", "2n", 0, 0.2481, 0.5], ["V", "2s", 0.5, 0, 0.1206], ["V", "2s", 0.5, 0, 0.3731], ["V", "4x", 0.2537, 0.5, 0.2414], ["Zn", "1f", 0.5, 0.5, 0], ["Sn", "1h", 0.5, 0.5, 0.5], ["Sn", "2q", 0, 0, 0.2489]], "relaxed_in": "r²SCAN", "starting_structure": "a calculated one from the Alexandria database"}, "values": {"filled_shells": {"V 3d": {"electrons_per_atom": 4.0, "centre_eV": -1.5, "lower_mark_eV": -3.4, "upper_mark_eV": -0.4}, "Zn 3d": {"electrons_per_atom": 9.9, "centre_eV": -7.04, "lower_mark_eV": -7.1, "upper_mark_eV": -7.0}, "Sn 5s": {"electrons_per_atom": 1.3, "centre_eV": -8.64, "lower_mark_eV": -9.5, "upper_mark_eV": -5.7}, "Sn 5p": {"electrons_per_atom": 3.3, "centre_eV": -3.46, "lower_mark_eV": -5.1, "upper_mark_eV": -1.4}}, "states_at_the_fermi_level_per_eV_per_atom": 0.54, "mean_states_per_eV_per_atom_in_ranges_from_the_fermi_level": {"−1.5 to 0 eV": 1.18, "−0.3 to 0 eV": 0.71, "0 to 0.3 eV": 0.46, "0 to 1.5 eV": 0.79}, "shares_at_the_fermi_level_percent": {"V 3d": 84, "Sn 5p": 4, "the rest": 11}, "states_at_the_fermi_level_per_eV_per_atom_of_its_element": {"V 3d": 0.61, "Zn 3d": 0.022, "Sn 5s": 0.013, "Sn 5p": 0.11}}, "ground_state": {"method": "r²SCAN", "program": "our DFT code", "energy_above_hull_meV_per_atom": 21, "magnetic_order": "antiferromagnetic"}, "notes_on_the_results": {"notes": ["Within 1.5 eV of the Fermi level the density of states, per eV and atom and averaged over about 0.1 eV, is highest (1.80) at −1.40 eV. It stays above half of that from −2.08 to −0.28 eV, which reaches beyond those 1.5 eV. Within 1.5 eV of the Fermi level it is lowest (0.42) at +0.20 eV.", "The remaining notes are on the crystal's structure and ground state.", "In its magnetic order, a distortion strains the crystal by up to 0.6% and shifts atoms by up to 0.06 Å, which is averaged out in the structure that is given."]}, "run_times": {"this_property": ["Our DFT code, r²SCAN single point with density of states (16 atoms, 196 k-points, 1,183-point k-mesh for the density of states, spin-polarised): 6.6 min on 16 vCPUs (AMD EPYC)."]}}